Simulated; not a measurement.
{"formula": "La2SiBC", "space_group": "P2_1/m", "property": "orbital make-up of the electronic states", "method": {"name": "r²SCAN, with Löwdin's projections of the states", "program": "our DFT code", "known_error": "In our tests on 61 crystals, our DFT code and VASP agreed within 0.05 eV on a centre and 1 point on a share nine times in ten, but another choice of orbitals often changes a share by 10 to 60% of itself, and typically moves a centre by 0.1 eV, or by 0.3 for an early metal's d and 0.7 for a metal's p."}, "notes": ["Our DFT code projects the states on free atoms' orbitals, made orthogonal by Löwdin's method, and our own script averages over energy, so counts and shares are approximate.", "A shell's centre is the mean energy of the middle 80% of its filled states, over all its element's atoms, and its marks are the means around their 10% and 90% points. Its count includes its share of the bonds, so a formally empty shell has one too.", "Energies are from the Fermi level, and states are counted down to −12 eV, or −17 for La 5d, Si 3p, B 2p and C 2p. A shell may have gaps between its marks, so its centre is a mean and needn't be a level. Weight in a distant band can pull a mark far out, and the centre too.", "Densities of states are of both spins, and are converged to about 5%, except beside narrow peaks and in dips. Those at the Fermi level are averaged over about 0.1 eV, so beside a steep edge they take in its tail.", "The rest of the states lies in shells that aren't named, such as most elements' outer s, or in no orbital, as between the atoms. Most metals' empty p shells aren't projected on, so their neighbours' counts and shares take in part of that weight.", "The d shell of La is wide enough to take in part of the neighbours' states, so its weight in the filled states and at the Fermi level can be too high.", "The f shell of La is empty in the free atom, so its count is mixed in from other states, and its weight in the filled states and at the Fermi level depends much on the projection."], "values": {"filled_shells": {"La 5d": {"electrons_per_atom": 2.0, "centre_eV": -2.51, "lower_mark_eV": -8.5, "upper_mark_eV": -0.3}, "La 4f": {"electrons_per_atom": 0.2, "centre_eV": -1.87, "lower_mark_eV": -5.8, "upper_mark_eV": -0.2}, "Si 3p": {"electrons_per_atom": 2.8, "centre_eV": -2.34, "lower_mark_eV": -6.0, "upper_mark_eV": -0.7}, "B 2p": {"electrons_per_atom": 2.4, "centre_eV": -4.26, "lower_mark_eV": null, "upper_mark_eV": -1.6}, "C 2p": {"electrons_per_atom": 3.2, "centre_eV": -2.71, "lower_mark_eV": -7.1, "upper_mark_eV": -0.8}}, "states_at_the_fermi_level_per_eV_per_atom": 0.55, "mean_states_per_eV_per_atom_in_ranges_from_the_fermi_level": {"−1.5 to 0 eV": 0.5, "−0.3 to 0 eV": 0.46, "0 to 0.3 eV": 0.41, "0 to 1.5 eV": 0.43}, "shares_at_the_fermi_level_percent": {"La 5d": 61, "Si 3p": 10, "C 2p": 10, "B 2p": 7, "La 4f": 6, "the rest": 6}, "states_at_the_fermi_level_per_eV_per_atom_of_its_element": {"La 5d": 0.83, "La 4f": 0.082, "Si 3p": 0.29, "B 2p": 0.18, "C 2p": 0.28}}, "structure": {"cell": {"a": 6.468, "b": 3.751, "c": 8.682, "beta": 109.19}, "sites": [["La", "2e", 0.2184, 0.25, 0.3974], ["La", "2e", 0.2234, 0.25, 0.9617], ["Si", "2e", 0.6369, 0.25, 0.2905], ["B", "2e", 0.5592, 0.25, 0.7586], ["C", "2e", 0.8083, 0.25, 0.8258]], "relaxed_in": "r²SCAN", "starting_structure": "a calculated one from the Alexandria database"}, "ground_state": {"method": "r²SCAN", "program": "our DFT code", "energy_above_hull_meV_per_atom": 67, "magnetic_order": "none"}, "notes_on_the_results": {"notes": ["Part of B 2p lies far down, among the s bands, which pull its lower mark down to −9.5 eV, so that isn't given as a value.", "Within 1.5 eV of the Fermi level the density of states, per eV and atom and averaged over about 0.1 eV, is highest (0.69) at −1.10 eV. It stays above half of that from −2.53 to −0.63 eV, which reaches beyond those 1.5 eV. Within 1.5 eV of the Fermi level it is lowest (0.23) at +0.55 eV."]}, "run_times": {"this_property": ["Our DFT code, r²SCAN single point with density of states (10 atoms, 300 k-points, 1,584-point k-mesh for the density of states): 51 s on 16 vCPUs (Intel Xeon)."]}}